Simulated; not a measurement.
{"formula": "C8H12IN3", "space_group": "P-1", "property": "relaxed structure and formation energy", "method": {"name": "r²SCAN+rVV10", "program": "dft", "known_error": "On molecular and organic crystals with hydrogen in our tests, none with a Hubbard U, it put 14 formation energies 0.1 eV per atom below their measured enthalpies, and made volumes 5% too small, on average. Its competing phases and elements may have used any of our builds. Put on one zero, their energies agreed within 0.13 meV per atom in nine of ten, but about one magnetic run in fifty ended in another state."}, "notes": ["The values with spin–orbit coupling rest on a further run, with no atom moved. All the others leave it out.", "The hull is built from a list of measured and predicted phases of these elements, in the same method. Most of those were relaxed by a learned potential and then loosely by DFT, which in a few left the potential's cell as it was.", "The formation energy leaves out zero-point energy, which matters with so much hydrogen.", "The cohesive energy is relative to free atoms, and not to free molecules.", "An organic compound can lie far above the hull and still keep, since its bonds change only over high barriers.", "The groups are judged by their atoms' distances, and leave out bonds to metals.", "A label such as C1 counts that element's sites, in the structure's order.", "The formation energy is relative to graphite, H₂ molecules, N₂ molecules and solid I₂.", "Our list of phases has no other structure of this formula, so none was compared.", "In a crystal of molecules, the gap in r²SCAN+rVV10 was typically 35 to 45% narrower than by G₀W₀ in our tests.", "With spin–orbit coupling a gap in r²SCAN+rVV10 is usually too narrow, so it needn't be nearer the real one than the gap without."], "structure": {"cell": {"a": 7.733, "b": 7.793, "c": 8.925, "alpha": 88.33, "beta": 86.18, "gamma": 75.65}, "sites": [["C", "2i", 0.0404, 0.1817, 0.0712], ["C", "2i", 0.0419, 0.7896, 0.6877], ["C", "2i", 0.1882, 0.1184, 0.1502], ["C", "2i", 0.2459, 0.0941, 0.4262], ["C", "2i", 0.2918, 0.3822, 0.74], ["C", "2i", 0.2843, 0.6742, 0.8605], ["C", "2i", 0.3082, 0.4766, 0.8848], ["C", "2i", 0.3353, 0.1928, 0.7654], ["H", "2i", -0.0211, 0.8078, 0.0477], ["H", "2i", 0.1198, 0.7531, 0.5828], ["H", "2i", 0.1606, 0.1259, 0.5286], ["H", "2i", 0.1558, 0.4213, 0.7008], ["H", "2i", 0.2132, 0.4518, 0.9738], ["H", "2i", 0.3258, 0.0621, 0.1145], ["H", "2i", 0.3117, 0.9531, 0.4238], ["H", "2i", 0.311, 0.7349, 0.9621], ["H", "2i", 0.3443, 0.1732, 0.4181], ["H", "2i", 0.3743, 0.7026, 0.7692], ["H", "2i", 0.385, 0.4118, 0.6508], ["H", "2i", 0.4424, 0.4237, 0.923], ["N", "2i", 0.1013, 0.7625, 0.8254], ["N", "2i", 0.1332, 0.1381, 0.2997], ["N", "2i", 0.3696, 0.0421, 0.79], ["I", "2i", 0.2119, 0.6117, 0.3036]], "relaxed_in": "r²SCAN+rVV10", "before_relaxation": {"source": "a measured one from the Crystallography Open Database", "space_group": "P-1", "cell": {"a": 7.866, "b": 7.928, "c": 9.05, "alpha": 87.38, "beta": 87, "gamma": 75.93}, "sites": [["C", "2i", 0.0264, 0.1894, 0.0785], ["C", "2i", 0.0405, 0.7779, 0.6842], ["C", "2i", 0.1728, 0.1262, 0.1532], ["C", "2i", 0.2495, 0.1024, 0.4227], ["C", "2i", 0.2893, 0.3751, 0.7441], ["C", "2i", 0.2891, 0.6668, 0.8481], ["C", "2i", 0.3158, 0.4692, 0.8825], ["C", "2i", 0.3346, 0.1853, 0.7762], ["H", "2i", 0.005, 0.802, 0.022], ["H", "2i", 0.09, 0.743, 0.597], ["H", "2i", 0.1677, 0.1306, 0.5236], ["H", "2i", 0.1703, 0.4039, 0.7121], ["H", "2i", 0.2277, 0.4563, 0.9668], ["H", "2i", 0.29, 0.065, 0.139], ["H", "2i", 0.3077, 0.9894, 0.4193], ["H", "2i", 0.3289, 0.7217, 0.9417], ["H", "2i", 0.331, 0.166, 0.4096], ["H", "2i", 0.3668, 0.6856, 0.7614], ["H", "2i", 0.3691, 0.4034, 0.6663], ["H", "2i", 0.4474, 0.4236, 0.9055], ["N", "2i", 0.1078, 0.7508, 0.8177], ["N", "2i", 0.1296, 0.1468, 0.3006], ["N", "2i", 0.3693, 0.041, 0.8028], ["I", "2i", 0.212, 0.6195, 0.3036]]}}, "values": {"formation_energy_eV_per_atom": -0.082, "energy_above_hull_meV_per_atom": 191, "cohesive_energy_eV_per_atom": 4.48, "band_gap_eV": 3.66, "gap_is_direct": false, "least_direct_gap_eV": 3.72, "density_g_per_cm3": 1.77, "volume_Å3_per_atom": 10.83, "magnetic_order": "none", "formation_energy_with_spin_orbit_eV_per_atom": -0.081, "band_gap_with_spin_orbit_eV": 3.44, "least_direct_gap_with_spin_orbit_eV": 3.49, "covalent_groups_of_non_metals_per_formula_unit": {"C8H12N3": 1}, "dimensions_of_bonding": 0, "is_polar": false, "nearest_neighbours_Å": {"C–H": 1.08, "C–N": 1.16, "H–I": 2.73}, "neighbours": {"C1 and C3": "1 H at 1.08 Å, 1 C at 1.36 Å and 1 N at 1.37 to 1.38 Å (C–C–N 107°)", "C2": "1 H at 1.09 Å and 2 N at 1.33 Å (N–C–N 108°)", "C4": "3 H at 1.09 Å and 1 N at 1.45 Å", "C5 and C7": "2 H at 1.09 to 1.10 Å (108 to 109° apart) and 2 C at 1.45 to 1.53 Å (C–C–C 110 to 112°)", "C6": "2 H at 1.09 Å (108° apart), 1 N at 1.46 Å and 1 C at 1.52 Å (N–C–C 112°)", "C8": "1 N at 1.16 Å and 1 C at 1.45 Å (N–C–C 178°)", "H1, H2, H3, H4, H5, H6, H7, H8, H9, H10, H11 and H12": "1 C at 1.08 to 1.10 Å", "N1 and N2": "3 C at 1.33 to 1.46 Å", "N3": "1 C at 1.16 Å", "I": "1 H at 2.73 Å"}, "lowest_mixture_of_other_formulas": [{"formula": "NH3", "space_group": "P2_13", "share_of_atoms": 0.333, "formation_energy_eV_per_atom": -0.365, "structure_is_from": "the Materials Project"}, {"formula": "C", "share_of_atoms": 0.312}, {"formula": "NH4I", "space_group": "P4/nmm", "share_of_atoms": 0.25, "formation_energy_eV_per_atom": -0.499, "structure_is_from": "the Materials Project"}, {"formula": "CH4", "space_group": "I-43m", "share_of_atoms": 0.104, "formation_energy_eV_per_atom": -0.258, "structure_is_from": "the Materials Project"}], "energy_above_that_mixture_meV_per_atom": 191}, "measured": ["Measured at 143 K: a = 7.866 Å, b = 7.928 Å, c = 9.050 Å, α = 87.38°, β = 87.00° and γ = 75.93° (Saha and Hamaguchi, The journal of physical chemistry. B, 2006; COD 1505691). The relaxed volume is 4.8% smaller. In the measured cell, the relaxed fractional coordinates put every atom but H within 0.13 Å of its measured place, and every H within 0.35 Å. A measured place of H is often rough, above all where it was found with X-rays, which hardly see H and put it too near the atom that it is bonded to. One C atom's nearest N in the measured crystal lies at 1.13 Å, and in the relaxed one those two lie 1.16 Å apart. Either the calculation or the measurement may be at fault, since published coordinates are often much less sure than the cell.", "Measured: volume 11.36 Å³/atom (140 K, diffraction)."], "notes_on_the_results": {"notes": ["DFT reaches this structure both by itself and after a learned potential has taken the relaxation's first steps. No distortion of lower symmetry was looked for, except any that an order of spins or orbitals brings, so the crystal may be unstable against one.", "The strongest bonds, judged by their lengths, form separate C₈H₁₂N₃ groups and single I atoms, and the shortest contact between those is H–H at 2.21 Å. That joins two of one kind of part, and not parts of different kinds. Between atoms other than H it is C–N at 3.13 Å.", "No moments survive from a start with parallel spins.", "The band gap is indirect, from the zone-boundary point k = (0, 0, 0.5) to the zone-boundary point k = (0.5, 0, 0.5). The least direct gap lies at the zone-boundary point k = (0.5, 0, 0.5). Here k is in the reciprocal axes of the conventional cell."]}, "run_times": {"relaxation_and_ground_state": ["The learned potential PET-MAD, first guess at the structure, which DFT may not use (48 atoms): 46 s on 4 vCPUs (AMD EPYC).", "r²SCAN+rVV10 single point, 3 runs (48 atoms): from 5 s (12 k-points) to 12 s (3×3×3 k-mesh, spin-polarised) on 16 vCPUs (AMD EPYC), summing to 26 s.", "r²SCAN+rVV10 relaxation, 4 runs (48 atoms): from 15 s (12 k-points, 8 steps) to 35 s (3×3×3 k-mesh, 15 steps) on 16 vCPUs (AMD EPYC), summing to 84 s.", "r²SCAN+rVV10 single point with band energies, 3 runs (48 atoms, 3×3×3 k-mesh): from 9 s (bands at 15 k-points) to 21 s (bands at 106 k-points) on 16 vCPUs (AMD EPYC), summing to 41 s.", "r²SCAN+rVV10+SOC single point with band energies, 2 runs (48 atoms, 12 k-points): 13 s (bands at 12 k-points) and 19 s (with a search for the band edges over many further k-points) on 16 vCPUs (AMD EPYC).", "Together these used 52 vCPU-minutes."]}}